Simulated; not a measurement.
{"formula": "Ni2ZrAl", "space_group": "Fm-3m", "property": "relaxed structure and ground state", "method": {"name": "r²SCAN", "program": "dft", "in_general": "The crystal is relaxed with density functional theory in a plane-wave PAW code, using r²SCAN, a meta-GGA functional, with spin. DFT starts from a learned potential's guess (PET-MAD or PET-OMat) where that lies near the starting structure, and from the starting structure too where the guess goes far. A few collinear magnetic orders are tried wherever a moment survives, and the relaxation keeps the starting symmetry unless such an order lowers it. All this is at 0 K, for perfectly ordered crystals, without zero-point energy, spin–orbit coupling, a Hubbard U or long-range dispersion forces."}, "values": {"volume_Å3_per_atom": 14.07, "density_g_per_cm3": 6.95, "formation_energy_eV_per_atom": -0.608, "cohesive_energy_eV_per_atom": 5.25, "band_gap_eV": 0.0, "magnetic_order": "none"}, "structure": {"cell": {"a": 6.083}, "sites": [["Ni", "8c", 0.25, 0.25, 0.25], ["Zr", "4a", 0, 0, 0], ["Al", "4b", 0.5, 0.5, 0.5]], "relaxed_in": "r²SCAN", "starting_structure": "a calculated one from the Materials Project", "before_relaxation": {"space_group": "Fm-3m", "cell": {"a": 6.08}, "sites": [["Ni", "8c", 0.25, 0.25, 0.25], ["Zr", "4a", 0, 0, 0], ["Al", "4b", 0.5, 0.5, 0.5]]}}, "notes_on_the_results": {"notes": ["Relaxed Ni₂ZrAl: space group Fm-3m, 4 atoms in the primitive cell, 14.07 Å³ per atom, 6.95 g/cm³", "Neighbours: Ni has 4 Al at 2.63 Å, 4 Zr at 2.63 Å and 6 Ni at 3.04 Å. Zr has 8 Ni at 2.63 Å and 6 Al at 3.04 Å. Al has 8 Ni at 2.63 Å and 6 Zr at 3.04 Å.", "Formation energy: −0.608 eV per atom, from ferromagnetic fcc Ni (space group Fm-3m), ω-Zr (space group P6/mmm, lower in r²SCAN than its usual form) and fcc Al (space group Fm-3m).", "Cohesive energy: 5.25 eV per atom, from free atoms. The elements' own are Ni 4.65, Zr 5.69, Al 3.59. The calculated values leave out spin–orbit coupling, which lowers the cohesive energy of this crystal by 0.06 eV per atom, to 5.19. That estimate has only the changes in the elements' own cohesive energies.", "Magnetism: no moments. No lower state came from starting with parallel or opposed spins.", "Band gap (r²SCAN): none, so it is a metal. The density of states at the Fermi level, averaged over about 0.1 eV, is 0.78 per eV per atom."]}, "run_times": {"this_calculation": ["r²SCAN single point, 15 runs: from 5 s (4 atoms, 8×8×8 k-mesh, light settings) to 16 s (8 atoms, 256 k-points, spin-polarised, light settings) on 4 vCPUs (AMD EPYC), summing to 2.2 min.", "r²SCAN relaxation, 2 runs (4 atoms, 4 steps): 7 s (9×9×9 k-mesh) and 13 s (16×16×16 k-mesh) on 4 vCPUs (AMD EPYC).", "r²SCAN single point with band energies (4 atoms, 9×9×9 k-mesh, bands at 132 k-points): 7 s on 4 vCPUs (AMD EPYC).", "Together these used 10 vCPU-minutes."]}}